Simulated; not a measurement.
{"formula": "Cr2V2OF6", "space_group": "Fd-3m", "property": "band gap", "method": {"name": "HSE06, without phonons or spin–orbit coupling", "program": "dft", "known_error": "In our tests on 44 magnetic insulators of 3d metals, HSE06 missed the measured gap, mostly an edge of absorption, by 0.7 eV on average, and was usually too wide."}, "notes": ["HSE06 can hold up moments and open a false gap in a compound that is really a metal, as many with one d electron or a mixed valence are.", "The remaining notes are on the crystal's structure and ground state.", "r²SCAN+U can choose the wrong magnetic order, or give one to a crystal that really has none."], "caution": "The crystal's structure or ground state is in some doubt; see the notes after the results.", "structure": {"origin_choice": 2, "cell": {"a": 10.138}, "sites": [["Cr", "16c", 0, 0, 0], ["V", "16d", 0.5, 0.5, 0.5], ["O", "8a", 0.125, 0.125, 0.125], ["F", "48f", 0.406, 0.125, 0.125]], "relaxed_in": "r²SCAN+U (U = 1 eV on Cr and 1 eV on V)", "starting_structure": "a calculated one from the Open Quantum Materials Database"}, "values": {"band_gap_eV": 2.16, "gap_type": "direct", "valence_top_at": "Γ", "conduction_bottom_at": "Γ", "least_direct_gap_eV": 2.16, "sizes_of_the_largest_moments_within_atomic_spheres_μB": {"Cr": 3.4, "V": 2.2}}, "ground_state": {"method": "r²SCAN+U", "program": "dft", "energy_above_hull_meV_per_atom": 169, "band_gap_eV": 0.89, "magnetic_order": "ferrimagnetic"}, "notes_on_the_results": {"notes": ["Both edges belong to the majority spin.", "The valence bands are as high at L, to within 0.01 eV.", "The remaining notes are on the crystal's structure and ground state.", "The lowest calculated mixture of competing phases rests on the fitted energy of Cr, with which that metal's compounds are usually off by 0.1 eV for each of its atoms, and seldom by over 0.3. Alloys and other metal-rich compounds of Cr are left out in r²SCAN+U, and one of them might lower the mixture.", "In its magnetic order, a distortion strains the crystal by up to 0.5% and shifts atoms by up to 0.01 Å, which is averaged out in the structure that is given."]}, "run_times": {"this_property": ["HSE06 single point with band energies (22 atoms, 3×3×3 k-mesh, bands at 3 k-points, spin-polarised): 44 s on 16 vCPUs (AMD EPYC)."]}}